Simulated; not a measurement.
{"formula": "InTa2Se4", "space_group": "Imm2", "property": "optical response and colour of a metal", "method": {"name": "r²SCAN+rVV10", "program": "dft", "known_error": "In our tests on 21 metals, its reflectance near 633 nm missed the measured one by 4 percentage points in the median, but by 19 to 28 in copper, TiN and AuAl₂, and in an earlier test by 38 in VN."}, "notes": ["The spectrum is that of independent particles, without local fields or spin–orbit coupling. The free electrons' damping isn't calculated, but taken as 0.1 eV. The transitions between bands are smeared by 0.1 eV, and their lifetimes, which would smooth peaks and dips, are left out.", "A reflectance is a flat surface's at normal incidence, and the colour is that of its mirror reflection in daylight. They and ε are means over polarisations. The film is free-standing and has that mean ε, and the sunlight is AM1.5G. The sphere is far smaller than the wavelength, and a value for a range is a mean over photon energy.", "The lowest plasmon is taken as the first energy at which ε₁ rises through zero with an ε₂ under 2, or under 5 if that zero is sharp. The strongest peak of energy loss can lie far higher. Over 8 eV ε₁ often grazes zero, so the plasmon can be many eV wide, and another zero could have counted. Its energy hasn't been tested against measurement."], "structure": {"cell": {"a": 3.473, "b": 16.374, "c": 5.995}, "sites": [["In", "2a", 0, 0, 0], ["Ta", "4d", 0, 0.25, 0.0192], ["Se", "4d", 0, 0.149, 0.6838], ["Se", "4d", 0, 0.3506, 0.687]], "relaxed_in": "r²SCAN+rVV10", "starting_structure": "a calculated one, made by putting other elements into a structure from the Materials Project or the Crystallography Open Database and relaxing it with the learned potential PET-OMat"}, "values": {"unscreened_plasma_energy_of_free_electrons_eV": 2.17, "least_unscreened_plasma_energy_over_polarisations_eV": 0.45, "polarisation_of_plasmon_and_onset": "along c", "lowest_plasmon_eV": 19.37, "interband_onset_eV": null, "reflectance_percent": {"450 nm": 41, "550 nm": 33, "633 nm": 32, "650 nm": 33}, "permittivity_at_633_nm": {"ε1": 9.8, "ε2": 6.4}, "interband_ε2": {"0.5 eV": 4.9, "0.75 eV": 6.8, "1 eV": 3.7, "1.25 eV": 3.9, "1.5 eV": 3.1, "2 eV": 6.0, "3 eV": 11, "5 eV": 11}, "colour_CIELAB": {"L*": 64, "a*": 2, "b*": -8, "C*": 9}, "sunlight_absorbed_by_an_opaque_piece_percent": 67, "daylight_through_a_10_nm_film_percent": 49, "width_of_hyperbolic_range_eV": 0.29, "absorption_of_a_small_sphere_in_water_um2_per_um3": {"400 to 700 nm": 8.1, "700 to 1350 nm": 3.5}, "mean_interband_ε2_from_800_to_2500_nm": 4.8}, "ground_state": {"method": "r²SCAN+rVV10", "program": "dft", "energy_above_hull_meV_per_atom": 3, "magnetic_order": "none"}, "notes_on_the_results": {"notes": ["The free electrons' plasma energy is 2.17 eV (2.4 along a, 0.5 along b and 2.8 along c). The plasmon is given for light polarised along c, where the crystal conducts best. That polarisation's ε₁ first rises through zero at 0.84 eV, but with an ε₂ of 4.7 that is too damped to count as a plasmon. With such a loss a zero counts only if its width is under a fifth of its energy, and this one's width is 0.50 eV. The lowest zero that is sharp, or has little loss, is the plasmon at 19.37 eV.", "Up to 8 eV, the mean ε₂ of the transitions between bands has local peaks of 8.7 at 0.6 eV, 13 at 2.8 eV and 13 at 4.7 eV. For light polarised along c, the ε₂ of the transitions between bands is already over 1 at 0.3 eV, the lowest energy that is looked at, so no onset is given. A clear window, in which it stays under 1 just above the plasmon, is looked for only where the plasmon lies under 5 eV.", "At 633 nm, depending on the polarisation, it reflects 37% along a, 30% along b and 30% along c, a contrast of 7 points.", "Between 0.5 and 5 eV, a small sphere of it in water absorbs with its most prominent peak at 0.76 eV, where its cross-section for each volume is 9.2 μm² per μm³ and ε is −1.5 + 5.6i for the polarisation that absorbs most. By 5 eV that cross-section has risen further, to 39. The sphere's plasmon needs ε₁ near −3.5 and a small ε₂.", "From 0.3 eV, the lowest energy that is looked at, to 0.59 eV the crystal is hyperbolic: ε₁ is negative for one polarisation and positive for another, and in both larger in size than ε₂. The loss matters least at 0.42 eV, where ε is −31 + 11i along a, 22 + 7.4i along b and −30 + 12i along c. Its upper end is set by the positive ε₁, and just beyond it ε is 18 + 19i along b."]}, "run_times": {"this_property": ["r²SCAN+rVV10 single point with independent-particle optics (7 atoms, 400 k-points, 58 empty bands): 25 min on 4 vCPUs (AMD EPYC)."]}}